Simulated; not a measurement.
{"formula": "Na2Mn(SO4)2", "space_group": "C2/c", "property": "electronic permittivity and Born charges", "method": {"name": "HSE06 perturbation theory, with the ions held, on the structure from r²SCAN+U (U = 1.7 eV on Mn), in its magnetic order", "program": "dft", "known_error": "In our tests of HSE06 on 15 magnetic insulators, beside four in which it gave no value or didn't finish, the electronic permittivity was typically 6% from the measured one, and no crystal's mean error was much over 10%, except in two compounds of Eu, whose values were 20 and 51% too high."}, "notes": ["The indices and the reflectance, at normal incidence, hold well below the gap and above the vibrations, and the polarisability is by Clausius and Mossotti's relation. A single permittivity is a mean over directions, and the single index and the reflectance follow from the mean electronic permittivity. The principal indices are listed lowest first, and the birefringence is their spread.", "Tensors have x along a and y in the plane of a and b, and a Born tensor is that of the atom at its site's listed position, with a row for each direction of the field. An element's sites are numbered in the structure's order.", "The structure's stability wasn't tested in HSE06.", "The remaining notes are on the crystal's structure and ground state.", "In our tests on oxides of divalent Mn or Ni, the gap in r²SCAN with a U was mostly too narrow, by up to 1.8 eV.", "r²SCAN+U can choose the wrong magnetic order, or give one to a crystal that really has none."], "values": {"electronic_permittivity": 2.44, "refractive_index": 1.56, "principal_refractive_indices": [1.553, 1.559, 1.569], "birefringence": 0.015, "reflectance_below_the_gap": 0.048, "electronic_polarisability_Å3_per_formula_unit": 12.3, "electronic_permittivity_tensor": [[2.46, 0, 0], [0, 2.43, 0], [0, 0, 2.41]], "born_charges_e": [{"site": "Na", "mean": 1.13, "tensor": [[1.09, -0.04, -0.03], [-0.07, 1.16, -0.15], [-0.02, -0.04, 1.15]]}, {"site": "Mn", "mean": 2.57, "tensor": [[2.73, 0, 0.17], [0, 2.53, 0], [0.23, 0, 2.46]]}, {"site": "S", "mean": 3.55, "tensor": [[3.67, -0.12, -0.07], [-0.35, 3.49, 0.11], [-0.14, -0.22, 3.49]]}, {"site": "O1", "mean": -1.39, "tensor": [[-1.25, -0.37, -0.09], [-0.37, -1.85, -0.28], [-0.07, -0.16, -1.05]]}, {"site": "O2", "mean": -1.51, "tensor": [[-1.01, -0.02, 0.08], [-0.01, -1.35, 0.54], [0.1, 0.69, -2.16]]}, {"site": "O3", "mean": -1.54, "tensor": [[-2.26, 0.46, -0.44], [0.55, -1.19, 0.12], [-0.46, 0.13, -1.18]]}, {"site": "O4", "mean": -1.53, "tensor": [[-1.6, 0.58, 0.46], [0.56, -1.52, -0.39], [0.48, -0.34, -1.48]]}]}, "structure": {"cell": {"a": 10.067, "b": 8.132, "c": 8.676, "beta": 116.68}, "sites": [["Na", "8f", 0.137, 0.0532, 0.4404], ["Mn", "4e", 0, 0.5789, 0.25], ["S", "8f", 0.1901, 0.2865, 0.1872], ["O", "8f", 0.1111, 0.1277, 0.141], ["O", "8f", 0.1464, 0.3949, 0.0357], ["O", "8f", 0.1464, 0.2389, 0.7308], ["O", "8f", 0.1543, 0.369, 0.3173]], "relaxed_in": "r²SCAN+U (U = 1.7 eV on Mn)", "starting_structure": "a measured one from the Crystallography Open Database"}, "ground_state": {"method": "r²SCAN+U", "program": "dft", "energy_above_hull_meV_per_atom": 1, "magnetic_order": "antiferromagnetic"}, "run_times": {"this_property": ["HSE06 single point (52 atoms, 6 k-points, spin-polarised): 50 s on 16 vCPUs (AMD EPYC).", "HSE06 DFPT permittivity and Born charges with their ground state (52 atoms, 6 k-points, further k-points of its own for the field's response, spin-polarised): 10 min on 32 vCPUs (Intel Xeon).", "Together these used 5.6 vCPU-hours."]}}